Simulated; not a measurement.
{"formula": "Ag2O", "space_group": "Pn-3m", "property": "elastic stiffness", "method": {"name": "r²SCAN, from the stresses under strains of about 1% with the atoms relaxed, at 0 K", "program": "dft", "known_error": "In our tests of r²SCAN on semiconductors and insulators without moments, the bulk modulus was typically 6% from the measured one (167 crystals), and the shear modulus 4%, mostly too high (57)."}, "notes": ["The constants are the independent ones, in Voigt's notation.", "The remaining notes are on the crystal's structure and ground state.", "r²SCAN puts Cu's and Ag's filled d levels too high, so such a compound's gap is typically 0.8 to 1.5 eV too narrow, and can close."], "caution": "Some of these results are doubtful; see the notes after them.", "values": {"bulk_modulus_GPa": null, "shear_modulus_GPa": null, "young_modulus_GPa": null, "poisson_ratio": null, "elastically_stable": false, "elastic_constants_GPa": {"C11": 83.6, "C12": 82.3, "C44": -0.8}, "density_g_per_cm3": 7.15}, "measured": ["Measured: density 7.22 g/cm³ (cubic, 298 K).", "Measured: density 7.143 g/cm³ (cubic, 289.8 K).", "Measured: density 7.1 g/cm³ (293 to 298 K)."], "structure": {"origin_choice": 2, "cell": {"a": 4.757}, "sites": [["Ag", "4b", 0, 0, 0], ["O", "2a", 0.25, 0.25, 0.25]], "relaxed_in": "r²SCAN", "starting_structure": "a measured one from the Crystallography Open Database"}, "ground_state": {"method": "r²SCAN", "program": "dft", "energy_above_hull_meV_per_atom": 0, "magnetic_order": "none"}, "notes_on_the_results": {"notes": ["The crystal is mechanically unstable, and has no moduli: the strain ε₆ lowers its energy.", "The unstable strain gains so little that a small error could make the crystal stable."]}, "run_times": {"this_property": ["r²SCAN relaxation in a fixed cell for the elastic constants, 2 runs (6 atoms, 14×14×14 k-mesh, 3 steps): 26 to 64 s each on 16 vCPUs (AMD EPYC)."]}}